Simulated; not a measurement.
{"formula": "Ti2MnNiPd2Al2", "space_group": "P-4m2", "property": "electric field gradients and quadrupole couplings", "method": {"name": "r²SCAN", "program": "our DFT code", "known_error": "In our tests on 74 crystals, 83 quadrupole couplings of various elements lay typically 10% from the measured ones, and within 25% four times in five, though small ones can be far off."}, "notes": ["The gradients are for atoms at rest. Vzz is the tensor's principal value of largest size. A coupling is the size of eQVzz/h, for the isotope's tabulated quadrupole moment Q (Stone, IAEA, INDC(NDS)-0833, 2021). A site's number counts its element's sites in the structure's order.", "The gradient at Ni is less sure than the known error says. In our repeats of gradients over 0.3 × 10²¹ V/m² that passed our other checks, our DFT code's and VASP's sizes differed by over a quarter at 17 of 48 sites of Ni and 12 of 44 of Ir, against 4% of all others."], "caution": "Some of these results are doubtful; see the notes after them.", "values": {"sites": {"Ti": {"Vzz_1e21_V_per_m2": -0.81, "asymmetry": 0.72, "isotope": "49Ti", "quadrupole_coupling_size_MHz": 4.85, "highest_NQR_line_MHz": 0.983}, "Mn": {"Vzz_1e21_V_per_m2": -0.21, "asymmetry": 0.0, "isotope": "55Mn", "quadrupole_coupling_size_MHz": 1.67, "highest_NQR_line_MHz": 0.5}, "Ni": {"Vzz_1e21_V_per_m2": 0.07, "asymmetry": 0.0, "isotope": "61Ni", "quadrupole_coupling_size_MHz": 0.286, "highest_NQR_line_MHz": 0.143}, "Pd1": {"Vzz_1e21_V_per_m2": -0.2, "asymmetry": 0.0, "isotope": "105Pd", "quadrupole_coupling_size_MHz": 3.19, "highest_NQR_line_MHz": 0.956}, "Pd2": {"Vzz_1e21_V_per_m2": -1.28, "asymmetry": 0.0, "isotope": "105Pd", "quadrupole_coupling_size_MHz": 20.4, "highest_NQR_line_MHz": 6.13}, "Al": {"Vzz_1e21_V_per_m2": -0.51, "asymmetry": 0.64, "Vzz_axis": "at right angles to c", "isotope": "27Al", "quadrupole_coupling_size_MHz": 1.82, "highest_NQR_line_MHz": 0.512}}}, "structure": {"cell": {"a": 4.247, "c": 6.069}, "sites": [["Ti", "2g", 0, 0.5, 0.2487], ["Mn", "1a", 0, 0, 0], ["Ni", "1c", 0.5, 0.5, 0.5], ["Pd", "1b", 0.5, 0.5, 0], ["Pd", "1d", 0, 0, 0.5], ["Al", "2g", 0, 0.5, 0.7495]], "relaxed_in": "r²SCAN", "starting_structure": "a calculated one from the Open Quantum Materials Database"}, "ground_state": {"method": "r²SCAN", "program": "our DFT code", "energy_above_hull_meV_per_atom": 48, "magnetic_order": "none"}, "notes_on_the_results": {"notes": ["By Löwdin's projections, Al's p orbital along the axis of Vzz holds 0.91 electrons, and the two across it 0.90 each on average. These counts move charge from anions to cations, so they compare only between sites with like neighbours, and to about 0.03 electron. In our tests an imbalance of under 0.2 electron followed the gradient poorly.", "The gradient at Pd1 and Pd2 is what is left of large parts that cancel. In our repeats of gradients over 0.3 × 10²¹ V/m² that passed our other checks, our DFT code's and VASP's sizes differed by over a quarter at 3 of 36 sites of Pd and 12 of 55 of Pt.", "At Ti, Mn, Ni, Pd1 and Pd2, a coarser mesh of k-points may change the gradient by up to a quarter, or by 0.04 × 10²¹ V/m² where it is small."]}, "run_times": {"this_property": ["Our DFT code, r²SCAN single point with electric field gradients (8 atoms, 3,528 k-points): 21 s on 16 vCPUs (AMD EPYC).", "Our DFT code, r²SCAN single point with electric field gradients (8 atoms, 1,694 k-points): 36 s on 4 vCPUs (AMD EPYC).", "Our DFT code, r²SCAN single point (8 atoms, 768 k-points): 20 s on 4 vCPUs (AMD EPYC).", "Together these used 9.3 vCPU-minutes."]}}